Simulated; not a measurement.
{"formula": "K2YF5", "space_group": "Pnma", "property": "effective masses", "method": {"name": "r²SCAN without spin–orbit coupling or phonons, as the bare bands' conductivity masses, averaged over each edge's carriers at 300 K", "program": "The DFT code and BoltzTraP2 26.3.1", "known_error": "We have no test on bands as narrow as its holes', whose masses depend strongly on the functional, and whose real carriers often hop as small polarons, while in our tests the electrons' masses of 12 semiconductors were 8% off HSE06's."}, "notes": ["A carrier's mass is the harmonic mean over directions.", "The distance to the next band is the least at one k-point, among the states within 0.1 eV of the edge.", "Values are capped at 50 mₑ. A heavier mass is only rough, and the interpolation's noise can make it far too light.", "The remaining notes are on the crystal's structure and ground state.", "The gap of a halide in r²SCAN is typically 25 to 35% too narrow, by our tests."], "structure": {"cell": {"a": 10.723, "b": 7.244, "c": 6.563}, "sites": [["K", "8d", 0.1709, 0.0035, 0.0359], ["Y", "4c", 0.003, 0.25, 0.5652], ["F", "4c", 0.0122, 0.25, 0.8978], ["F", "4c", 0.1683, 0.25, 0.3705], ["F", "4c", 0.3063, 0.25, 0.8383], ["F", "8d", 0.0761, 0.5351, 0.649]], "relaxed_in": "r²SCAN", "starting_structure": "a measured one from the Crystallography Open Database"}, "values": {"electron_mass_mₑ": 0.56, "electron_masses_by_direction_mₑ": {"along a": 0.56, "along c": 0.57, "along b": 0.57}, "electron_density_of_states_mass_mₑ": 0.56, "effective_density_of_conduction_states_at_300_K_per_cm3": 1e+19, "conduction_bottom_at": "Γ", "distance_to_the_next_conduction_band_eV": 0.67, "hole_mass_mₑ": 19, "hole_masses_by_direction_mₑ": {"along a": 8.0, "along b": 49, "along c": "over 50"}, "hole_density_of_states_mass_mₑ": 17, "effective_density_of_valence_states_at_300_K_per_cm3": 1.8e+21, "valence_top_at": "Γ", "distance_to_the_next_valence_band_eV": 0.0}, "ground_state": {"method": "r²SCAN", "program": "dft", "energy_above_hull_meV_per_atom": 0, "magnetic_order": "none"}, "notes_on_the_results": {"notes": ["Holes, whose edge lies at Γ: 7.96 mₑ along a, 48.7 along b and 71 along c, with a harmonic mean of 18.7. Their density-of-states mass, with all bands and valleys, is 17.4 mₑ. At the edge's own wavevector, the next band lies 0.07 eV lower. Among the states within 0.1 eV of the edge, that vertical distance falls to zero."]}, "run_times": {"this_property": ["r²SCAN single point with band energies, 5 runs (32 atoms, 24 k-points): from 13 s (bands at 30 k-points) to 46 s (bands at 320 k-points) on 16 vCPUs (AMD EPYC), summing to 2.6 min.", "r²SCAN single point with band energies (32 atoms, 24 k-points, bands at 1 k-point): 16 s on 4 vCPUs (AMD EPYC).", "BoltzTraP2, band interpolation and Boltzmann transport (32 atoms, 19 bands, 271 irreducible k-points): 5 s on 4 vCPUs (Intel Xeon).", "Together these used 44 vCPU-minutes."]}}